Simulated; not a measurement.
{"formula": "C13H12Cl2O6Zn", "space_group": "P-1", "property": "band gap", "method": {"name": "HSE06, without phonons or spin–orbit coupling, but for the values that name the coupling", "program": "dft", "known_error": ""}, "notes": ["Coordinates of k are in the reciprocal axes of the conventional cell."], "caution": "The crystal's structure or ground state is in some doubt; see the notes after the results.", "structure": {"cell": {"a": 7.297, "b": 7.479, "c": 14.488, "alpha": 104.85, "beta": 97.55, "gamma": 105.33}, "sites": [["Zn", "2i", 0.0977, 0.0174, 0.106], ["H", "2i", 0.0025, 0.511, 0.2085], ["H", "2i", 0.0381, 0.1563, 0.7092], ["H", "2i", 0.0537, 0.7615, 0.6868], ["H", "2i", 0.0854, 0.0117, 0.5996], ["H", "2i", 0.2079, 0.4478, 0.2475], ["H", "2i", 0.2304, 0.6962, 0.2579], ["H", "2i", 0.2357, 0.846, 0.8602], ["H", "2i", 0.317, 0.2791, 0.4455], ["H", "2i", 0.352, 0.5266, 0.8704], ["H", "2i", 0.3985, 0.0886, 0.4661], ["H", "2i", 0.4687, 0.8196, 0.0199], ["H", "2i", 0.4424, 0.6703, 0.4881], ["C", "2i", 0.101, 0.1568, 0.6453], ["C", "2i", 0.125, 0.3511, 0.0366], ["C", "2i", 0.1592, 0.5459, 0.2127], ["C", "2i", 0.1773, 0.3484, 0.9438], ["C", "2i", 0.2009, 0.5188, 0.1137], ["C", "2i", 0.2086, 0.7858, 0.7073], ["C", "2i", 0.3053, 0.5216, 0.9378], ["C", "2i", 0.3102, 0.8327, 0.8], ["C", "2i", 0.3721, 0.6808, 0.0175], ["C", "2i", 0.3959, 0.1569, 0.2665], ["C", "2i", 0.4435, 0.2277, 0.4504], ["C", "2i", 0.487, 0.1372, 0.1831], ["C", "2i", 0.5127, 0.2053, 0.3579], ["O", "2i", 0.0003, 0.1906, 0.0417], ["O", "2i", 0.1062, 0.1939, 0.8715], ["O", "2i", 0.2082, 0.1262, 0.2516], ["O", "2i", 0.3218, 0.681, 0.1028], ["O", "2i", 0.2931, 0.7671, 0.6307], ["O", "2i", 0.3802, 0.0915, 0.0981], ["Cl", "2i", 0.0202, 0.7334, 0.4286], ["Cl", "2i", 0.3534, 0.285, 0.6862]], "relaxed_in": "r²SCAN+rVV10", "starting_structure": "a measured one from the Crystallography Open Database"}, "values": {"band_gap_eV": 3.38, "gap_type": "indirect", "valence_top_at": "zone-boundary point k = (0.5, −0.5, 0)", "conduction_bottom_at": "zone-boundary point k = (0, 0.5, 0)", "least_direct_gap_eV": 3.43, "least_direct_gap_at": "zone-boundary point k = (0, 0, 0.5)", "band_gap_with_spin_orbit_eV": 3.38}, "ground_state": {"method": "r²SCAN+rVV10", "program": "dft", "energy_above_hull_meV_per_atom": 298, "band_gap_eV": 2.58, "magnetic_order": "none"}, "notes_on_the_results": {"notes": ["Spin–orbit coupling doesn't change the gap in r²SCAN on this structure, and so is taken not to change HSE06's.", "The remaining notes are on the crystal's structure and ground state.", "The crystal's relaxation moved far from the starting structure.", "Its volume ends 6% smaller than in the measured structure from which it began. The calculation leaves out thermal and zero-point expansion."]}, "run_times": {"this_property": ["HSE06 single point with band energies (68 atoms, 12 k-points, bands at 7 k-points): 55 s on 32 vCPUs (Intel Xeon).", "r²SCAN single point, 2 runs (68 atoms): 9 s (18 k-points) and 32 s (75 k-points) on 16 vCPUs.", "r²SCAN single point with band energies, 2 runs (68 atoms, 18 k-points): 31 s (bands at 74 k-points) and 33 s (bands at 37 k-points) on 16 vCPUs.", "r²SCAN+SOC single point with band energies (68 atoms, 18 k-points, with a search for the band edges over many further k-points): 82 s on 16 vCPUs (Intel Xeon).", "Together these used 79 vCPU-minutes.", "Of these, the runs added for a study of the band edges with spin–orbit coupling (methods run: r²SCAN, r²SCAN+SOC) used 50 vCPU-minutes.", "A calculation may also rest on runs that weren't added for it."]}}